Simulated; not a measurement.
{"formula": "BaSrPb2I8", "space_group": "P2/m", "property": "electric field gradients and quadrupole couplings", "method": {"name": "r²SCAN+rVV10", "program": "dft", "known_error": "In our tests on 74 crystals, 83 quadrupole couplings of various elements lay typically 10% from the measured ones, and within 25% four times in five, though small ones can be far off."}, "notes": ["The gradients are for atoms at rest. Vzz is the tensor's principal value of largest size. A coupling is the size of eQVzz/h, for the isotope's tabulated quadrupole moment Q (Stone, IAEA, INDC(NDS)-0833, 2021). A site's number counts its element's sites in the structure's order.", "Spin–orbit coupling is left out, which can move the gradients at and beside Pb and I. In our tests it moved some heavy elements' by next to nothing, and Bi's in Bi₂Se₃ by over half.", "We haven't compared a gradient at Pb with measurement, so the known error doesn't cover it.", "The remaining notes are on the crystal's structure and ground state.", "Without spin–orbit coupling, the gap in r²SCAN+rVV10 of a halide of Tl or Pb is typically about 10% too narrow.", "With spin–orbit coupling a gap in r²SCAN+rVV10 is usually too narrow, so it needn't be nearer the real one than the gap without."], "caution": "Some of these results are doubtful; see the notes after them.", "structure": {"cell": {"a": 7.38, "b": 9.694, "c": 7.796, "beta": 90.34}, "sites": [["Ba", "1a", 0, 0, 0], ["Sr", "1b", 0, 0.5, 0], ["Pb", "2l", 0.5, 0.2549, 0.5], ["I", "2m", 0.2548, 0, 0.6339], ["I", "2n", 0.2463, 0.5, 0.6471], ["I", "4o", 0.2645, 0.261, 0.1515]], "relaxed_in": "r²SCAN+rVV10", "starting_structure": "a calculated one from the Alexandria database"}, "values": {"sites": {"Ba": {"Vzz_1e21_V_per_m2": -1.62, "asymmetry": 1.0, "isotope": "137Ba", "quadrupole_coupling_size_MHz": 9.27, "highest_NQR_line_MHz": 5.35}, "Sr": {"Vzz_1e21_V_per_m2": 1.55, "asymmetry": 0.49, "isotope": "87Sr", "quadrupole_coupling_size_MHz": 11.4, "highest_NQR_line_MHz": 1.87}, "Pb": {"Vzz_1e21_V_per_m2": -3.5, "asymmetry": 0.38}, "I1": {"Vzz_1e21_V_per_m2": -22.5, "asymmetry": 0.35, "Vzz_axis": "at 85° to its shortest bond (to Pb)", "isotope": "127I", "quadrupole_coupling_size_MHz": 375, "highest_NQR_line_MHz": 110}, "I2": {"Vzz_1e21_V_per_m2": -25.9, "asymmetry": 0.06, "Vzz_axis": "at 85° to its shortest bond (to Pb)", "isotope": "127I", "quadrupole_coupling_size_MHz": 431, "highest_NQR_line_MHz": 129}, "I3": {"Vzz_1e21_V_per_m2": 21.1, "asymmetry": 0.56, "Vzz_axis": "towards a neighbouring Pb", "isotope": "127I", "quadrupole_coupling_size_MHz": 351, "highest_NQR_line_MHz": 99.8}}}, "ground_state": {"method": "r²SCAN+rVV10", "program": "dft", "energy_above_hull_meV_per_atom": 65, "magnetic_order": "none"}, "notes_on_the_results": {"notes": ["By Löwdin's projections, I1's p orbital along the axis of Vzz holds 1.91 electrons, and the two across it 1.72 each on average; I2's p orbital along the axis of Vzz holds 1.91 electrons, and the two across it 1.71 each on average; I3's p orbital along the axis of Vzz holds 1.68 electrons, and the two across it 1.84 each on average. These counts move charge from anions to cations, so they compare only between sites with like neighbours, and to about 0.03 electron. In our tests an imbalance of under 0.2 electron followed the gradient poorly.", "Where the asymmetry is near 1, Vzz's sign and axis say little."]}, "run_times": {"this_property": ["r²SCAN+rVV10 single point with electric field gradients (12 atoms, 72 k-points): 21 s on 16 vCPUs (Intel Xeon).", "r²SCAN+rVV10 single point (12 atoms, 72 k-points): 21 s on 16 vCPUs (Intel Xeon).", "Together these used 11 vCPU-minutes."]}}